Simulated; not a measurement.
{"material": "amorphous SiO₂/largely crystalline HfO₂ with an oxide layer of 50% Sm and 50% Te", "family": "dipole layers between amorphous silica and largely crystalline hafnia", "design": {"dopant": "Sm", "codopant": "Te", "share": 50}, "added_cations_1e14_per_cm2": {"Sm": 3.63, "Te": 3.63}, "method": "Learned potentials made this structure. NEP89 quenched the two films, and PET-MAD relaxed them, and then, with every mass set to 25 u, melted the middle of the stack at 5000 K, held it at 3200 K for 4.5 ps, cooled it to 1400 K in 9 ps and then to 100 K, and relaxed it. r²SCAN in our DFT code at 500 eV (PAW, Γ point, dipole correction) then relaxed it for up to 12 steps, towards 0.12 eV/Å. Atoms tagged 0 stayed where the potentials put them, and those tagged 2 moved as one body. The undoped stacks' and crystalline oxides' values were calculated beforehand in our DFT code, with the same PAW files. A threshold shift is the vacuum step of a blank, which is the same stack with a layer of HfO₂, less this stack's. The learned potential is poor for open 4f shells, so it melted Y in place of Sm, and only the DFT relaxation tells the two apart. There Sm is trivalent, with its 4f electrons held in the core, so their levels are left out of the gap.", "check_against_measurements": "This method missed its check: for six elements, differences between mean shifts were 0.32 V off, where 0.25 was allowed and predicting no change gives 0.44. That supports a large change's direction, and not its size. The other quantities are unchecked. No measured shift was compared for Sm. No measured shift was compared for Te.", "limits": "There is no silicon channel, gate metal or fixed charge, and the layer was put at the interface by hand. The potentials have no explicit long-range electrostatics. PET-MAD's energies favour large dipoles more than r²SCAN's do, so it probably exaggerates differences between layers. The slab's free faces can set its gap. The melt's height is fixed by an assumed volume for each oxide, which the added thickness mostly repeats.", "note": "This is one small glass. Its step scatters from glass to glass by 0.6 to 1.2 V, depending on the layer, so only the mean of many is a prediction. A state's shares are as our DFT code divides it among the atoms, and another division would give other shares.", "caution": "Some of these results are doubtful; see the notes after them.", "zero_of_the_shifts": "The blank only adds HfO₂ to HfO₂, which should shift nothing, yet its vacuum step lies 0.26 ± 0.05 V from that of the stack with no layer, for an unknown cause. So the zero of these shifts is unsure by about that much, and those from the blank were mostly more negative than the measured ones.", "threshold_shift_of_all_cells_V": {"mean": -0.492, "standard_error": 0.078, "cells": 128, "mean_from_the_stack_with_no_layer": -0.228}, "r2SCAN": {"vacuum_step_hafnia_less_silica_eV": -1.921, "slab_gap_eV": 3.7, "highest_filled_state_shares": {"Si": 0.02, "O": 0.95, "Hf": 0.0, "Te": 0.01, "Sm": 0.02}, "lowest_empty_state_shares": {"Si": 0.0, "O": 0.4, "Hf": 0.6, "Te": 0.0, "Sm": 0.0}, "threshold_shift_V": 0.441, "largest_force_left_eV_per_angstrom": 0.075, "dopants": {"Sm": {"effective_coordination_number": 5.41, "oxygen_bond_angstrom": 2.343, "share_of_its_oxygens_on_Si": 0.37, "share_of_its_oxygens_on_Hf": 0.53}, "Te": {"effective_coordination_number": 3.06, "oxygen_bond_angstrom": 1.896, "share_of_its_oxygens_on_Si": 0.18, "share_of_its_oxygens_on_Hf": 0.36}}, "Si_O_Si_bridges": 44, "oxygens_on_one_Si": 8, "O_O_bonds": 0}, "structure_from_the_learned_potentials": {"cell_angstrom": [10.5, 10.5, 30.0], "elements": "Si O Si O O O O O O Si O O Si O O O Si O O O Si O O O Si O O O O O Si O Si Si Si Si Si Si O O O O O Si Si O O O Si O O Si O Si Si O O Si O Si O O O O Si O O O O O Si O O Hf O O O O O O O O Hf Hf O Hf O O Hf O O O O O O O O O Hf Hf Hf Hf Hf Hf Hf O Hf O O O O O Hf Hf Hf Hf O O O Hf O O O Hf O O O Hf O O O O O Hf Hf O O O O Hf O Hf O O O Te Te O O Te O Sm O Sm O Sm O O O O Te O O Sm O O", "tags": "0010100110000100011111110000010100001110001101101101011001100100011011102112212211121121212121122212121112211112112122112222112222121221121212211111111111111111111111", "positions_angstrom": [[4.132, 8.754, 6.043], [2.688, 8.373, 5.341], [5.818, 8.965, 14.071], [7.721, 10.191, 6.404], [6.016, 9.472, 12.486], [3.812, 10.216, 6.651], [1.936, 1.716, 6.162], [4.035, 3.043, 10.281], [5.315, 6.972, 11.911], [5.612, 3.394, 6.755], [0.353, 2.418, 8.251], [10.269, 0.332, 6.757], [8.254, 7.881, 8.578], [9.55, 2.894, 10.436], [8.756, 3.938, 8.014], [3.432, 5.638, 8.461], [9.342, 2.672, 8.845], [2.208, 1.094, 10.861], [1.476, 6.704, 10.255], [6.699, 3.078, 10.614], [4.2, 6.908, 13.076], [5.556, 5.36, 9.991], [8.249, 2.89, 12.725], [2.042, 9.014, 11.389], [0.407, 1.832, 6.713], [3.043, 1.366, 8.431], [9.001, 9.326, 8.561], [4.945, 4.82, 6.332], [0.233, 7.231, 5.663], [6.66, 7.773, 14.747], [9.237, 6.753, 6.101], [4.045, 7.552, 9.759], [8.638, 3.799, 6.387], [2.546, 6.866, 9.086], [3.883, 5.871, 6.906], [1.753, 7.31, 6.188], [1.572, 7.507, 11.678], [6.73, 2.878, 12.212], [4.746, 0.512, 10.483], [9.83, 2.774, 5.886], [2.514, 5.866, 6.011], [5.71, 3.415, 8.359], [9.631, 5.012, 11.959], [2.196, 10.486, 12.07], [7.04, 8.724, 6.185], [3.291, 3.379, 13.594], [5.62, 10.292, 14.926], [8.46, 1.379, 8.367], [5.44, 3.775, 9.87], [0.34, 2.876, 12.963], [4.424, 7.41, 6.931], [5.546, 6.944, 10.284], [5.634, 8.903, 5.381], [4.693, 4.034, 13.928], [9.666, 3.338, 12.02], [9.16, 6.843, 7.724], [8.917, 5.226, 5.673], [3.512, 1.513, 9.984], [7.214, 7.417, 9.927], [3.354, 1.25, 6.862], [6.888, 8.104, 7.707], [5.849, 4.104, 12.785], [7.098, 3.296, 6.09], [4.581, 2.198, 6.351], [8.854, 0.055, 7.517], [4.296, 8.22, 14.018], [5.988, 1.527, 12.623], [1.863, 7.658, 7.808], [4.477, 5.696, 14.152], [2.349, 7.329, 15.81], [5.14, 0.281, 12.072], [8.114, 7.74, 5.438], [9.1, 1.616, 24.604], [6.936, 1.76, 18.888], [7.809, 6.908, 18.97], [6.291, 1.613, 24.655], [9.101, 5.118, 24.602], [10.358, 8.398, 20.348], [1.361, 3.364, 22.843], [3.856, 8.614, 24.606], [5.376, 1.364, 20.352], [10.399, 5.408, 20.3], [1.453, 8.856, 19.206], [10.395, 10.362, 24.231], [7.935, 5.146, 21.023], [4.11, 3.299, 20.53], [3.851, 1.62, 24.6], [5.49, 3.394, 19.002], [7.728, 1.615, 23.132], [8.386, 1.644, 20.832], [3.892, 6.863, 22.646], [2.954, 10.314, 18.761], [9.107, 8.616, 24.605], [5.164, 5.131, 20.746], [2.101, 10.286, 15.913], [3.848, 5.118, 24.606], [6.29, 5.114, 24.656], [3.886, 3.371, 22.646], [6.536, 5.175, 19.175], [5.145, 6.864, 24.231], [6.48, 8.499, 19.05], [2.48, 5.116, 23.13], [9.298, 3.542, 20.478], [9.062, 6.89, 20.569], [3.933, 6.858, 20.479], [6.611, 3.365, 22.842], [10.398, 6.865, 24.227], [2.951, 3.434, 18.829], [0.4, 3.127, 19.38], [2.817, 1.65, 21.026], [5.502, 8.82, 17.381], [9.137, 3.363, 22.648], [1.526, 4.935, 19.196], [4.62, 3.384, 17.063], [7.728, 5.115, 23.131], [3.95, 10.471, 20.568], [9.14, 10.363, 22.647], [1.041, 5.115, 24.653], [0.873, 5.256, 17.31], [9.151, 10.233, 20.448], [1.041, 1.614, 24.659], [6.297, 8.616, 24.657], [6.614, 10.364, 22.839], [5.14, 3.365, 24.229], [5.192, 6.777, 18.884], [7.576, 10.247, 19.133], [6.616, 6.866, 22.845], [5.148, 10.363, 24.23], [1.364, 10.365, 22.843], [3.891, 10.361, 22.648], [2.647, 8.713, 20.994], [9.141, 6.866, 22.645], [6.145, 5.063, 17.198], [2.483, 8.616, 23.132], [2.477, 1.615, 23.132], [0.605, 8.578, 17.423], [3.668, 0.215, 12.793], [1.367, 6.866, 22.837], [3.522, 5.149, 16.676], [10.391, 3.363, 24.232], [7.906, 8.591, 21.036], [7.732, 8.615, 23.133], [1.048, 8.613, 24.654], [8.564, 1.541, 17.55], [9.641, 10.135, 15.694], [1.859, 5.504, 15.729], [9.083, 1.44, 15.786], [5.361, 3.414, 15.238], [0.096, 7.565, 12.349], [9.25, 6.446, 13.157], [10.177, 6.072, 14.692], [1.512, 1.669, 18.113], [2.662, 6.724, 12.581], [5.231, 6.787, 16.259], [7.966, 3.581, 19.033], [1.812, 1.993, 14.327], [2.341, 6.904, 19.166], [5.123, 8.747, 20.481], [0.334, 2.122, 16.121], [2.686, 5.018, 20.965], [0.831, 8.949, 15.585], [1.161, 0.204, 13.245], [3.129, 2.089, 16.502], [4.334, 0.047, 16.544], [5.687, 1.54, 17.378], [0.305, 0.169, 19.394]]}, "structure_after_r2SCAN": {"cell_angstrom": [10.5, 10.5, 30.0], "elements": "Si O Si O O O O O O Si O O Si O O O Si O O O Si O O O Si O O O O O Si O Si Si Si Si Si Si O O O O O Si Si O O O Si O O Si O Si Si O O Si O Si O O O O Si O O O O O Si O O Hf O O O O O O O O Hf Hf O Hf O O Hf O O O O O O O O O Hf Hf Hf Hf Hf Hf Hf O Hf O O O O O Hf Hf Hf Hf O O O Hf O O O Hf O O O Hf O O O O O Hf Hf O O O O Hf O Hf O O O Te Te O O Te O Sm O Sm O Sm O O O O Te O O Sm O O", "tags": "0010100110000100011111110000010100001110001101101101011001100100011011102112212211121121212121122212121112211112112122112222112222121221121212211111111111111111111111", "positions_angstrom": [[4.132, 8.754, 6.043], [2.688, 8.373, 5.341], [5.916, 9.217, 14.044], [7.721, 10.191, 6.404], [6.045, 9.686, 12.456], [3.812, 10.216, 6.651], [1.936, 1.716, 6.162], [3.984, 3.15, 10.243], [5.352, 7.147, 11.888], [5.612, 3.394, 6.755], [0.353, 2.418, 8.251], [10.269, 0.332, 6.757], [8.254, 7.881, 8.578], [9.508, 2.96, 10.419], [8.756, 3.938, 8.014], [3.432, 5.638, 8.461], [9.342, 2.672, 8.845], [2.182, 1.233, 10.867], [1.502, 6.759, 10.284], [6.644, 3.166, 10.648], [4.253, 7.123, 13.065], [5.546, 5.423, 9.995], [8.227, 2.898, 12.712], [1.974, 9.151, 11.349], [0.407, 1.832, 6.713], [3.043, 1.366, 8.431], [9.001, 9.326, 8.561], [4.945, 4.82, 6.332], [0.233, 7.231, 5.663], [6.801, 8.063, 14.718], [9.237, 6.753, 6.101], [4.042, 7.587, 9.733], [8.638, 3.799, 6.387], [2.546, 6.866, 9.086], [3.883, 5.871, 6.906], [1.753, 7.31, 6.188], [1.575, 7.629, 11.669], [6.693, 3.002, 12.244], [4.722, 0.64, 10.479], [9.83, 2.774, 5.886], [2.514, 5.866, 6.011], [5.71, 3.415, 8.359], [9.349, 5.151, 11.881], [2.135, 10.61, 12.057], [7.04, 8.724, 6.185], [3.353, 3.59, 13.57], [5.701, 10.542, 14.902], [8.46, 1.379, 8.367], [5.413, 3.842, 9.85], [0.31, 3.174, 12.875], [4.424, 7.41, 6.931], [5.55, 7.01, 10.262], [5.634, 8.903, 5.381], [4.728, 4.266, 13.961], [9.569, 3.497, 11.967], [9.16, 6.843, 7.724], [8.917, 5.226, 5.673], [3.48, 1.614, 9.971], [7.222, 7.453, 9.923], [3.354, 1.25, 6.862], [6.888, 8.104, 7.707], [5.944, 4.281, 12.875], [7.098, 3.296, 6.09], [4.581, 2.198, 6.351], [8.854, 0.055, 7.517], [4.406, 8.418, 14.04], [5.833, 1.726, 12.668], [1.863, 7.658, 7.808], [4.525, 5.924, 14.14], [2.123, 7.7, 15.741], [5.084, 0.441, 12.066], [8.114, 7.74, 5.438], [8.907, 2.086, 24.668], [6.797, 2.203, 18.965], [7.638, 7.357, 19.026], [6.098, 2.084, 24.719], [8.908, 5.588, 24.666], [10.159, 8.845, 20.395], [1.168, 3.835, 22.907], [3.663, 9.085, 24.67], [5.197, 1.78, 20.415], [10.197, 5.884, 20.32], [1.27, 9.306, 19.266], [10.202, 10.833, 24.295], [7.739, 5.608, 21.09], [3.911, 3.754, 20.589], [3.658, 2.091, 24.664], [5.336, 3.814, 19.111], [7.535, 2.086, 23.196], [8.205, 2.107, 20.893], [3.699, 7.334, 22.71], [2.768, 10.73, 18.824], [8.914, 9.087, 24.669], [4.966, 5.584, 20.828], [1.931, 10.649, 15.878], [3.655, 5.588, 24.67], [6.097, 5.584, 24.72], [3.693, 3.842, 22.71], [6.364, 5.609, 19.276], [4.952, 7.335, 24.295], [6.316, 8.939, 19.13], [2.287, 5.586, 23.194], [9.128, 4.01, 20.545], [8.87, 7.351, 20.634], [3.755, 7.323, 20.536], [6.418, 3.836, 22.906], [10.205, 7.335, 24.291], [2.804, 3.936, 18.869], [0.25, 3.596, 19.502], [2.625, 2.117, 21.082], [5.418, 9.233, 17.422], [8.944, 3.834, 22.712], [1.346, 5.399, 19.254], [4.493, 3.797, 17.135], [7.535, 5.586, 23.195], [3.754, 10.929, 20.624], [8.947, 10.834, 22.711], [0.848, 5.586, 24.717], [0.79, 5.637, 17.324], [8.967, 10.684, 20.518], [0.848, 2.084, 24.723], [6.104, 9.087, 24.721], [6.421, 10.834, 22.903], [4.948, 3.836, 24.293], [5.04, 7.215, 18.966], [7.406, 10.694, 19.203], [6.423, 7.337, 22.909], [4.955, 10.834, 24.294], [1.171, 10.836, 22.907], [3.698, 10.832, 22.712], [2.443, 9.174, 21.063], [8.948, 7.337, 22.709], [6.015, 5.417, 17.303], [2.29, 9.086, 23.195], [2.284, 2.086, 23.196], [0.468, 9.021, 17.462], [3.617, 0.289, 12.784], [1.174, 7.337, 22.901], [3.418, 5.561, 16.628], [10.198, 3.834, 24.296], [7.703, 9.045, 21.099], [7.54, 9.086, 23.196], [0.855, 9.084, 24.718], [8.465, 1.982, 17.643], [9.492, 10.603, 15.768], [1.744, 5.859, 15.723], [8.899, 1.89, 15.854], [5.316, 3.715, 15.344], [0.111, 7.617, 12.353], [9.131, 6.623, 13.079], [9.96, 6.136, 14.621], [1.317, 2.114, 18.127], [2.709, 6.956, 12.604], [5.232, 7.173, 16.246], [7.82, 4.037, 19.098], [1.725, 2.273, 14.291], [2.174, 7.36, 19.23], [4.922, 9.202, 20.531], [0.145, 2.578, 16.099], [2.484, 5.479, 21.027], [0.618, 9.346, 15.611], [1.085, 0.37, 13.211], [3.003, 2.523, 16.53], [4.254, 0.431, 16.45], [5.558, 1.954, 17.458], [0.12, 0.602, 19.486]]}, "notes_on_the_results": {"known_limit": "Where our DFT code holds a lanthanide's 4f shell in the core, it uses pslibrary's PAW files with an added f projector. That projector was set by agreement with VASP, so a repeat in VASP isn't wholly independent. "}, "run_times": ["melt and quench of 2 cells with the learned potential PET-MAD, 64 runs (166 atoms): 2,149 to 7,914 s each on 4 vCPUs (AMD EPYC, Intel Xeon).", "r²SCAN relaxation in our DFT code, 128 runs (166 atoms): 129 to 959 s each on 16 vCPUs (AMD EPYC, Intel Xeon).", "HSE06 single point in our DFT code, 4 runs (166 atoms): 522 to 1,186 s each on 16 vCPUs (AMD EPYC, Intel Xeon)."]}